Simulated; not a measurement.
{"formula": "Ca2PdAu3Al4", "space_group": "P-4m2", "property": "Bader charges", "method": {"name": "r²SCAN, with Bader's analysis of the density", "program": "our DFT code", "known_error": "In our tests on over 100 crystals, our DFT code's and VASP's mean charges of an element differed by 0.01 e in the median, and by about 0.3 e at most, in perchlorates, where our DFT code's match a calculation with all the electrons."}, "notes": ["Sites are numbered by element in the order of the structure's list, and are given only where an element's atoms differ by 0.05 e or more.", "A Bader charge is not an oxidation state: in a salt it's usually smaller, and in an alloy it also counts how the atoms share the space.", "Our own script averages the atoms' charges, and gives any maximum of the density on a bond between two like atoms of a non-metal or metalloid to those atoms.", "Electrons between the atoms, as in an electride, count as an atom's unless the density has a maximum there.", "The values leave out spin–orbit coupling."], "structure": {"cell": {"a": 4.341, "c": 10.486}, "sites": [["Ca", "2g", 0, 0.5, 0.248], ["Pd", "1a", 0, 0, 0], ["Au", "1b", 0.5, 0.5, 0], ["Au", "2g", 0, 0.5, 0.6363], ["Al", "1c", 0.5, 0.5, 0.5], ["Al", "1d", 0, 0, 0.5], ["Al", "2g", 0, 0.5, 0.8768]], "relaxed_in": "r²SCAN", "starting_structure": "a calculated one from the Alexandria database"}, "values": {"mean_charges_e": {"Ca": 1.44, "Pd": -1.53, "Au": -2.63, "Al": 1.63}, "charges_of_unlike_sites_e": {"Au1": -1.98, "Au2": -2.95}, "mean_basin_volumes_Å3": {"Ca": 14.2, "Pd": 26.3, "Au": 35.3, "Al": 9.3}}, "ground_state": {"method": "r²SCAN", "program": "our DFT code", "energy_above_hull_meV_per_atom": 34, "magnetic_order": "none"}, "run_times": {"this_property": ["Our DFT code, r²SCAN single point with Bader charges (10 atoms, 432 k-points): 29 s on 4 vCPUs (AMD EPYC)."]}}